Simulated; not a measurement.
{"title": "CCl₄ breaking its C–Cl bond, on bare Re(0001)", "sort": "an etchant's dissociation", "process": "chemical etching, by neutral molecules or atoms in a vacuum, with no ions, light or solvent", "equation": "the surface + CCl₄(g) → CCl₃ (on 2 Re) + Cl (on 3 Re), where the CCl₃ is held only through its Cl, with no bond from its C to the surface", "notation": "A star marks an atom that is bound to the rest of the solid, a dot a dangling bond, and (g) one molecule or atom in the gas.", "surface": "bare Re(0001).", "molecules": ["CCl₄, carbon tetrachloride"], "series": [{"series": "A molecule breaks one of its bonds on a bare surface (the surface: bare Re(0001))", "what_changes": "the etchant", "here": "CCl₄"}, {"series": "A molecule breaks one of its bonds on a bare surface (the etchant: CCl₄)", "what_changes": "the surface and its site", "here": "bare Re(0001)"}], "method": {"slab": "The slab was cut from the bulk crystal, with 4 atomic layers. The lowest 2 are held at the bulk's places. For this record DFT relaxed all but the 32 held atoms of the slab's 64 (Re₆₄), in a periodic cell of 11.01 by 11.01 Å at 120° (1.05 nm²) that is 25 Å high.", "dft": "Plane-wave PAW DFT, with a cutoff of 510 eV (around which the plane waves fade out), a 3×3 mesh of k-points centred on Γ, Gaussian smearing of 0.2 eV and a dipole correction. Each gas is one molecule in a box, at the same cutoff. Structures were converged on r²SCAN+rVV10's own forces, to 0.03 eV/Å unless a doubt says otherwise, by our optimiser, in which a learned potential only chooses the next point. Each energy is then a single point with a search for lower electronic states, magnetic ones included. The values in rev-vdW-DF2 and RPBE are such single points on r²SCAN+rVV10's structures, and not those methods' own minima or saddles. RPBE has no dispersion term, so can put a state that dispersion binds, as it does a large adsorbed molecule, far too high.", "search": "Paths were searched with the potential PET-MAD (PET-MAD-S 1.6, learned from r²SCAN without spin), with D3(BJ) added. From 2 choices of reacting atoms it relaxed 112 poses with the bonds half made, tried to climb from 16 of them to saddles, and drove the bonds from 10 other starts, and found 19 paths, repeats included. The choices were of these sorts: with only Cl drawn to Re; with Cl drawn to Re and C to Re. 5 of the lowest paths were then tried in DFT. The record gives one that runs downhill from the gas if there is one, and otherwise the lowest, preferring those without side reactions. Each saddle has a negative curvature in DFT, and was followed down on both sides. A lower path, or another reaction altogether, may exist. Any barrier between the gas and the path's start wasn't searched for in DFT. Beside those counts, a second search from 34 new starts, with another learned potential, offered DFT no further path. The lowest product was sought from poses of the whole gas, and then by 608 relaxations in another learned potential, with the fragments set down at random sites or as in like cases' products. DFT relaxed 4 of the forms that those searches gave. The times that are listed leave out those searches' runs on the potentials.", "zero_point_terms": "They are harmonic, from the vibrations of 6 atoms at and around the reacting bonds, with all the others held.", "warnings": "The optimiser's points go through the program's interface for dynamics, which can warn of a trajectory's energy whenever the search jumps to an unrelated structure. A real change of electronic state at a given structure shows against its single point, and is then listed as a doubt."}, "known_errors": ["This sort of step hasn't been checked against measurements. Where 17 saddles from the same search were set against experiments, mostly for small molecules on silicon and metals, r²SCAN+rVV10's energy from the gas was off by 0.38 eV on average (70% of their mean size), and too low in 16. In a related check of 14 measured bonds of H, O, Cl and I atoms to metals, r²SCAN+rVV10 overbound by a mean 12% (28% in the four with a halogen), where RPBE erred by 5%.", "In a random 44 steps with a whole barrier, a harder search from another seed moved that by a mean 0.04 eV (3%), and lowered no highest saddle by over 0.05 eV, but in two it found only a barrier 0.3 or 0.5 eV (5 or 48%) higher. Of eight with a partial or stray path, it lowered one by 1.05 eV (75% of those barriers' mean). Of 11 with no barrier, it gave a saddle in one. ", "Energies are electronic ones, extrapolated to no smearing, with no zero-point, thermal or entropy terms and no spin–orbit coupling. They hold for this slab and coverage, and the slab's size wasn't varied for this case."], "reacting_bonds": {"mechanism_searched": "One C–Cl bond parts. The halves were drawn towards open atoms of the surface, but are free to end anywhere, or to part further.", "site_and_mechanism": "with only Cl drawn to Re", "bonds_to_break": ["Cl66–C65"], "pairs_that_the_search_drew_together": ["Re49–Cl66"]}, "outcome": "One saddle was found on the path. The lowest product found with no other bond of the gas parted is CCl₃ (on 3 Re) + Cl (on 3 Re). At another site the product's fragments didn't hold, but parted further as DFT relaxed them, for a reaction energy of -5.38 eV in r²SCAN+rVV10.", "values": [{"quantity": "barrier", "definition": "The energy of the saddle less that of the path's start.", "eV": {"r²SCAN+rVV10": 0.06, "rev-vdW-DF2": 0.04, "RPBE": 0.01}, "agreement": "The slab's 2 methods with dispersion span 0.02 eV.", "zero_point_term_to_add_eV": {"r²SCAN+rVV10": -0.02}}, {"quantity": "saddle's energy from the gas", "definition": "The energy of the saddle less that of the reactants apart. It's negative where the saddle lies below the gas's level.", "eV": {"r²SCAN+rVV10": -1.48, "rev-vdW-DF2": -1.22, "RPBE": 0.12}, "agreement": "The slab's 2 methods with dispersion agree on the sign, and span 0.26 eV, or 18% of r²SCAN+rVV10's value. RPBE, without dispersion, has the opposite sign to r²SCAN+rVV10.", "zero_point_term_to_add_eV": {"r²SCAN+rVV10": -0.03}}, {"quantity": "reverse barrier", "definition": "The energy of the saddle less that of the path's end.", "eV": {"r²SCAN+rVV10": 0.97, "rev-vdW-DF2": 0.8, "RPBE": 0.88}, "agreement": "The slab's 2 methods with dispersion span 0.17 eV, or 18% of r²SCAN+rVV10's value.", "zero_point_term_to_add_eV": {"r²SCAN+rVV10": 0.03}}, {"quantity": "largest rise", "definition": "Each method's own largest rise from one state to a later one, between the reactants and the products, among the states that it calculated. In r²SCAN+rVV10 it's from the path's start to the saddle.", "eV": {"r²SCAN+rVV10": 0.06, "rev-vdW-DF2": 0.04, "RPBE": 0.12}, "agreement": "The slab's 2 methods with dispersion span 0.02 eV.", "zero_point_term_to_add_eV": {"r²SCAN+rVV10": -0.02}}, {"quantity": "adsorption energy", "definition": "The energy of the path's start less that of the reactants apart. It's negative where the gas binds, before it reacts. Only places near the reacting sites were searched.", "eV": {"r²SCAN+rVV10": -1.54, "rev-vdW-DF2": -1.26, "RPBE": 0.11}, "agreement": "The slab's 2 methods with dispersion agree on the sign, and span 0.28 eV, or 18% of r²SCAN+rVV10's value. RPBE, without dispersion, has the opposite sign to r²SCAN+rVV10.", "zero_point_term_to_add_eV": {"r²SCAN+rVV10": -0.01}}, {"quantity": "reaction energy", "definition": "The energy of the path's end less that of the reactants apart. It's negative where the step releases energy. The product is the minimum in which this path ends, and may not be the lowest.", "eV": {"r²SCAN+rVV10": -2.45, "rev-vdW-DF2": -2.02, "RPBE": -0.76}, "agreement": "The slab's 2 methods with dispersion agree on the sign, and span 0.43 eV, or 18% of r²SCAN+rVV10's value. RPBE, without dispersion, has the same sign as r²SCAN+rVV10.", "zero_point_term_to_add_eV": {"r²SCAN+rVV10": -0.06}}, {"quantity": "reaction energy to the lowest product found", "definition": "The energy of the same bond's splitting, to the lowest product found, which DFT met as it tried other paths and adsorbed forms, and relaxed again. No path to that product was calculated. This case's series take this value. In it C65 is bonded to Cl68, Cl69, Cl67 and Re50; Cl66 is bonded to Re53, Re49 and Re54.", "eV": {"r²SCAN+rVV10": -3.91, "rev-vdW-DF2": -3.43, "RPBE": -1.85}, "agreement": "The slab's 2 methods with dispersion agree on the sign, and span 0.48 eV, or 12% of r²SCAN+rVV10's value. RPBE, without dispersion, has the same sign as r²SCAN+rVV10."}], "rate_constants": {"about": "log₁₀ of rates in s⁻¹ over one saddle at one site, by harmonic transition-state theory. Each takes its method's energies, and r²SCAN+rVV10's quantum vibrations of the atoms that the zero-point terms cover, with those under 50 cm⁻¹ raised to that. The spread is that of the methods with dispersion. It isn't the whole error, since tunnelling, other paths, anharmonic motion and the other atoms' entropy are left out. None is given where a barrier is too low for the theory, or from a molecule that the method binds by under 3kT. They haven't been checked against measurements, and aren't rates of growth or etching.", "tables": [{"of": "Backwards from the path's end over the saddle.", "rates": [{"celsius": 25, "log10_per_second": {"r²SCAN+rVV10": -4.8, "rev-vdW-DF2": -2.0, "RPBE": -3.3}, "spread_in_decades": 2.8}, {"celsius": 250, "log10_per_second": {"r²SCAN+rVV10": 2.4, "rev-vdW-DF2": 4.0, "RPBE": 3.2}, "spread_in_decades": 1.6}, {"celsius": 600, "log10_per_second": {"r²SCAN+rVV10": 6.2, "rev-vdW-DF2": 7.1, "RPBE": 6.7}, "spread_in_decades": 0.9}]}]}, "notes": ["In the potential, 9 of the 19 paths that were found reached the product with no saddle."], "states": {"about": "All of these are r²SCAN+rVV10's, unless a key names another method. An atom's number is its place in the cell, and a bonded neighbour is any atom within about 1.3 times the sum of the covalent radii, which at a saddle can be a mere contact. Energies count from the surface before the step, with any arriving gas far away. An imaginary wavenumber is from DFT's curvature along a direction that the optimiser's model gave, so its size is a lower limit. Where a molecule has no bound empty level, its LUMO is a state of its box. A d band's centre is taken from 10 eV below the Fermi level to 5 eV above. The dipole is the whole cell's, and is positive where its positive end is on top.", "in_order": [{"state": "the surface before the step", "is": "a minimum", "bonded_neighbours_Å": {"Re49": "9 Re at 2.62 to 2.75"}, "bader_charges_e": {"Re49": -0.08}, "work_function_eV": 5.12, "d_band_centres_from_the_fermi_level_eV": {"Re49": -0.62}, "dipole_e_Å": 0.11}, {"state": "the arriving gas", "is": "a molecule of CCl₄", "lengths_Å": {"Cl66–C65": 1.77}, "bonded_neighbours_Å": {"C65": "Cl67 1.77, Cl68 1.77, Cl66 1.77, Cl69 1.77", "Cl66": "C65 1.77"}, "bader_charges_e": {"C65": 0.54, "Cl66": -0.13}, "homo_lumo_gap_eV": {"r²SCAN+rVV10": 5.31}}, {"state": "the path's start", "is": "a minimum", "energy_eV": -1.54, "lengths_Å": {"Cl66–C65": 1.85, "Re49–Cl66": 2.49}, "bonded_neighbours_Å": {"Re49": "Cl66 2.49, 9 Re at 2.64 to 2.79", "C65": "Cl69 1.73, Cl66 1.85, Cl68 1.85, Cl67 1.85", "Cl66": "C65 1.85, Re49 2.49"}, "bader_charges_e": {"Re49": 0.04, "C65": 0.39, "Cl66": -0.21, "sum over the atoms from the gas": -0.36}, "work_function_eV": 4.29, "dipole_e_Å": 0.59, "other_bonds_since_the_reactants": "Re61–Cl68 and Re64–Cl67 formed"}, {"state": "the saddle", "is": "a saddle", "energy_eV": -1.48, "lengths_Å": {"Cl66–C65": 2.2, "Re49–Cl66": 2.38}, "imaginary_wavenumber_per_cm": 89, "bonded_neighbours_Å": {"Re49": "Cl66 2.38, 9 Re at 2.65 to 2.79", "C65": "Cl69 1.72, Cl67 1.81, Cl68 1.81, Cl66 2.20", "Cl66": "C65 2.20, Re49 2.38"}, "bader_charges_e": {"Re49": 0.13, "C65": 0.35, "Cl66": -0.36, "sum over the atoms from the gas": -0.55}, "work_function_eV": 4.51, "dipole_e_Å": 0.46, "other_bonds_since_the_reactants": "Re61–Cl68 and Re64–Cl67 formed"}, {"state": "the path's end", "is": "a minimum", "energy_eV": -2.45, "lengths_Å": {"Cl66–C65": 3.68, "Re49–Cl66": 2.51}, "bonded_neighbours_Å": {"Re49": "Cl66 2.51, 9 Re at 2.62 to 2.84", "C65": "Cl69 1.75, Cl68 2.01, Cl67 2.01", "Cl66": "Re54 2.49, Re53 2.49, Re49 2.51"}, "bader_charges_e": {"Re49": 0.12, "C65": 0.22, "Cl66": -0.54, "sum over the atoms from the gas": -1.2}, "work_function_eV": 5.13, "dipole_e_Å": 0.1, "other_bonds_since_the_reactants": "Re53–Cl66, Re54–Cl66, Re61–Cl68 and Re64–Cl67 formed"}]}, "structures": {"about": "Positions in Å of the reacting groups and the atoms that hold them, with the vacuum along +z. The minima and saddles are r²SCAN+rVV10's. The slab is periodic in its plane, so two bonded atoms may be printed a cell apart.", "the path's start": "Re49 1.40 0.81 12.65; Re53 4.14 0.80 12.60; Re54 2.76 3.19 12.60; Re61 -1.40 0.81 12.66; Re64 0.00 -1.61 12.66; C65 0.00 0.00 15.83; Cl66 1.49 0.86 15.14; Cl67 0.00 -1.72 15.14; Cl68 -1.49 0.86 15.14; Cl69 0.00 0.00 17.56", "the saddle": "Re49 1.40 0.81 12.67; Re53 4.15 0.80 12.60; Re54 2.76 3.19 12.60; Re61 -1.39 0.81 12.65; Re64 0.00 -1.61 12.65; C65 -0.11 -0.06 15.88; Cl66 1.64 0.95 15.03; Cl67 -0.03 -1.72 15.17; Cl68 -1.51 0.84 15.16; Cl69 -0.14 -0.08 17.60", "the path's end": "Re49 1.34 0.77 12.62; Re53 4.17 0.76 12.66; Re54 2.75 3.23 12.66; Re61 -1.39 0.81 12.65; Re64 0.01 -1.60 12.65; C65 -0.19 -0.11 15.95; Cl66 2.75 1.59 14.53; Cl67 -0.25 -1.91 15.07; Cl68 -1.78 0.74 15.07; Cl69 -0.72 -0.42 17.59"}, "run_times": ["search for the step's paths with the learned potential PET-MAD and D3(BJ) (69 atoms): 1,113 s on 16 vCPUs (AMD EPYC).", "starts for a second search with the learned potential PET-MAD and D3(BJ) (69 atoms): 399 s on 8 vCPUs (AMD EPYC).", "searches for saddles and their ends with a learned potential, and not DFT (69 atoms): 114 s on one shared H100.", "r²SCAN+rVV10 relaxation, with the learned potential PET-MAD choosing the steps, 7 runs (64 to 69 atoms): 120 to 618 s each on 16 vCPUs (AMD EPYC, AMD EPYC 9755, Intel Xeon, Intel Xeon 6975P-C).", "r²SCAN+rVV10 single point, with a search for lower electronic states, 10 runs (64 to 69 atoms): 463 to 2,934 s each on 16 vCPUs (AMD EPYC, AMD EPYC 9755, Intel Xeon, Intel Xeon 6975P-C, Intel Xeon Platinum 8488C).", "r²SCAN+rVV10 relaxation of a molecule in the DFT code, with the learned potential PET-MAD choosing the steps (5 atoms): 13 s on 8 vCPUs (AMD EPYC).", "r²SCAN+rVV10 single point of a molecule in the DFT code, with a search for lower electronic states (5 atoms): 16 s on 8 vCPUs (AMD EPYC).", "r²SCAN+rVV10 search for saddles and their ends in the DFT code, with the learned potential PET-MAD choosing the steps (69 atoms): 7,193 s on 16 vCPUs (Intel Xeon).", "rev-vdW-DF2 single point, with a search for lower electronic states, 2 runs (64 to 69 atoms): 254 to 511 s each on 16 vCPUs (AMD EPYC, Intel Xeon).", "RPBE single point, with a search for lower electronic states, 2 runs (64 to 69 atoms): 257 to 372 s each on 16 vCPUs (AMD EPYC).", "rev-vdW-DF2 single point of a molecule in the DFT code, with a search for lower electronic states (5 atoms): 15 s on 8 vCPUs (AMD EPYC).", "RPBE single point of a molecule in the DFT code, with a search for lower electronic states (5 atoms): 16 s on 8 vCPUs (Intel Xeon).", "rev-vdW-DF2 single points on 3 structures in the DFT code, with a search for lower electronic states (69 atoms): 1,367 s on 16 vCPUs (AMD EPYC).", "RPBE single points on 3 structures in the DFT code, with a search for lower electronic states (69 atoms): 1,321 s on 16 vCPUs (AMD EPYC).", "r²SCAN+rVV10 force constants by finite differences in the DFT code, 4 runs (64 to 69 atoms): 224 to 1,350 s each on 16 vCPUs (AMD EPYC, Intel Xeon).", "r²SCAN+rVV10 force constants by finite differences in the DFT code (5 atoms): 65 s on 8 vCPUs (AMD EPYC)."]}